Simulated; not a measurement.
{"formula": "Y3Ni2Ga2", "space_group": "Pbcm", "property": "electric field gradients and quadrupole couplings", "method": {"name": "r²SCAN", "program": "our DFT code", "known_error": "In our tests on 74 crystals, 83 quadrupole couplings of various elements lay typically 10% from the measured ones, and within 25% four times in five, though small ones can be far off."}, "notes": ["The gradients are for atoms at rest. Vzz is the tensor's principal value of largest size. A coupling is the size of eQVzz/h, for the isotope's tabulated quadrupole moment Q (Stone, IAEA, INDC(NDS)-0833, 2021). A site's number counts its element's sites in the structure's order.", "The gradient at Ni is less sure than the known error says. In our repeats of gradients over 0.3 × 10²¹ V/m² that passed our other checks, our DFT code's and VASP's sizes differed by over a quarter at 17 of 48 sites of Ni and 12 of 44 of Ir, against 4% of all others."], "caution": "Some of these results are doubtful; see the notes after them.", "values": {"sites": {"Y1": {"Vzz_1e21_V_per_m2": -4.35, "asymmetry": 0.99}, "Y2": {"Vzz_1e21_V_per_m2": 5.57, "asymmetry": 0.84}, "Ni": {"Vzz_1e21_V_per_m2": 6.1, "asymmetry": 0.07, "isotope": "61Ni", "quadrupole_coupling_size_MHz": 23.9, "highest_NQR_line_MHz": 11.9}, "Ga1": {"Vzz_1e21_V_per_m2": -3.64, "asymmetry": 0.02, "Vzz_axis": "at 15° to its shortest bond (to Ni)", "isotope": "69Ga", "quadrupole_coupling_size_MHz": 15.0, "highest_NQR_line_MHz": 7.52}, "Ga2": {"Vzz_1e21_V_per_m2": 0.53, "asymmetry": 0.38, "Vzz_axis": "at 59° to its shortest bond (to Ni)", "isotope": "69Ga", "quadrupole_coupling_size_MHz": 2.21, "highest_NQR_line_MHz": 1.13}}}, "structure": {"cell": {"a": 5.48, "b": 7.886, "c": 12.872}, "sites": [["Y", "4d", 0.1422, 0.2465, 0.25], ["Y", "8e", 0.3493, 0.6028, 0.0994], ["Ni", "8e", 0.1242, 0.534, 0.5898], ["Ga", "4c", 0.1438, 0.25, 0], ["Ga", "4d", 0.3483, 0.8963, 0.25]], "relaxed_in": "r²SCAN", "starting_structure": "a calculated one from the Alexandria database"}, "ground_state": {"method": "r²SCAN", "program": "our DFT code", "energy_above_hull_meV_per_atom": 20, "magnetic_order": "none"}, "notes_on_the_results": {"notes": ["At Ga2, a coarser mesh of k-points changes the gradient by 8%.", "By Löwdin's projections, Ga1's p orbital along the axis of Vzz holds 0.95 electrons, and the two across it 0.92 each on average; Ga2's p orbital along the axis of Vzz holds 0.93 electrons, and the two across it 0.92 each on average. These counts move charge from anions to cations, so they compare only between sites with like neighbours, and to about 0.03 electron. In our tests an imbalance of under 0.2 electron followed the gradient poorly.", "At Y1, Y2 and Ni, a coarser mesh of k-points may change the gradient by up to a quarter, or by 0.04 × 10²¹ V/m² where it is small.", "Where the asymmetry is near 1, Vzz's sign and axis say little."]}, "run_times": {"this_property": ["Our DFT code, r²SCAN single point with electric field gradients, 2 runs (28 atoms): 28 s (108 k-points) and 48 s (180 k-points) on 16 vCPUs (Intel Xeon).", "Our DFT code, r²SCAN single point (28 atoms, 168 k-points): 1.8 min on 16 vCPUs (Intel Xeon).", "Together these used 49 vCPU-minutes."]}}